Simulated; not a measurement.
{"formula": "Rb2Li2CoO4", "space_group": "P-1", "property": "Bader charges", "method": {"name": "r²SCAN+U (U = 2.3 eV on Co), with Bader's analysis of the density", "program": "our DFT code", "known_error": "In our tests on over 100 crystals, our DFT code's and VASP's mean charges of an element differed by 0.01 e in the median, and by about 0.3 e at most, in perchlorates, where our DFT code's match a calculation with all the electrons."}, "notes": ["Sites are numbered by element in the order of the structure's list, and are given only where an element's atoms differ by 0.05 e or more.", "A Bader charge is not an oxidation state: in a salt it's usually smaller, and in an alloy it also counts how the atoms share the space.", "Our own script averages the atoms' charges, and gives any maximum of the density on a bond between two like atoms of a non-metal or metalloid to those atoms.", "The remaining notes are on the crystal's structure and ground state.", "In our tests on oxides, the gap in r²SCAN with a U missed measured ones by 0.5 eV on average, and was about as often too wide as too narrow.", "r²SCAN+U can choose the wrong magnetic order, or give one to a crystal that really has none."], "structure": {"cell": {"a": 5.609, "b": 5.724, "c": 8.783, "alpha": 83.68, "beta": 73.17, "gamma": 85.38}, "sites": [["Rb", "2i", 0.017, 0.1485, 0.2764], ["Rb", "2i", 0.2811, 0.7187, 0.0266], ["Li", "2i", 0.1977, 0.5899, 0.4207], ["Li", "2i", 0.4171, 0.1859, 0.4459], ["Co", "2i", 0.3586, 0.3151, 0.7243], ["O", "2i", 0.1285, 0.3582, 0.6124], ["O", "2i", 0.2335, 0.2015, 0.924], ["O", "2i", 0.3903, 0.8681, 0.3986], ["O", "2i", 0.4807, 0.4246, 0.2759]], "relaxed_in": "r²SCAN+U (U = 2.3 eV on Co)", "starting_structure": "a guess, made by putting other elements into another crystal's structure, and relaxing or resizing it with learned potentials"}, "values": {"mean_charges_e": {"Rb": 0.84, "Li": 0.88, "Co": 1.66, "O": -1.28}, "charges_of_unlike_sites_e": {"O1": -1.34, "O2": -1.15, "O3": -1.34, "O4": -1.28}, "mean_basin_volumes_Å3": {"Rb": 24.5, "Li": 3.0, "Co": 9.2, "O": 17.5}}, "ground_state": {"method": "r²SCAN+U", "program": "our DFT code", "energy_above_hull_meV_per_atom": 0, "magnetic_order": "antiferromagnetic", "kind_of_order_is_decided_in_this_method": false}, "run_times": {"this_property": ["Our DFT code, r²SCAN+U single point with Bader charges (18 atoms, 168 k-points, spin-polarised): 2.3 min on 16 vCPUs (Intel Xeon)."]}}